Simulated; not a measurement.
{"title": "A matched pair for the selective deposition of Mo: MoCl₅, with EtOH as the inhibitor, on oxidised Mo and on SiO₂", "precursor": "MoCl₅ [molybdenum pentachloride]", "inhibitor": "EtOH [ethanol]", "co-reactant": "H₂ [hydrogen]", "series": ["Selective deposition: MoCl₅ [molybdenum pentachloride], after EtOH [ethanol], on two surfaces. The first is each member in turn, and the second is amorphous SiO₂ with 4.1 OH per nm²", "Selective deposition: MoCl₅ [molybdenum pentachloride], after each inhibitor, on two surfaces. The first is amorphous MoO₃ with 4.1 OH per nm² (a model of molybdenum's native oxide), and the second is amorphous SiO₂ with 4.1 OH per nm²"], "method": "Plane-wave PAW DFT, on periodic slabs. Learned potentials quenched any glass and proposed the poses and paths, and r²SCAN+rVV10 refined the lowest, so it gives the structures, bond lengths and charges. The other functionals' energies are single points on those structures, with hybrids only where the slab has a gap. A lower pose or path may exist, and only a few sorts of first reaction were searched. On a layer those were up to three sorts at what is left of the surface, and one attack on the inhibitor.", "known_errors": "Such calculations failed our test of whether they predict a measured selectivity. A kinetic rule, which we fixed beforehand, turned their energies into a call of growth on one surface, on the other, or with no selectivity. It was right for 22 of 50 published cases (44%), where always saying “no selectivity” is right for 25. Of the 25 selective cases it got 6 and had 3 backwards, and it called 9 of the other 25 selective. Where all the functionals agreed it was right for 19 of 38. On 24 further cases it got 11, as does that same guess. This tests the slabs, the energies and that rule together, and says nothing of any one energy's accuracy. The simpler comparisons of rates that are given here weren't tested themselves, and neither they nor the methods' agreement should be read as a forecast of whether or where a film grows. Each surface is one small, ideal patch, which is taken to stay as it is. A rate is that of the most reactive site that was found, however scarce, so a face with few such sites can seem as reactive as one with many. Steps, grain boundaries, dirt, later reactions, the precursor's decomposition in the gas and the growth of nuclei are left out, so a ratio of first steps' rates isn't a film's selectivity. This method's transition states missed our check against measurements: r²SCAN+rVV10 put 18 of 19, mostly of small molecules on silicon and metals, lower against the gas than experiments do, and was off by 0.38 eV on average (76% of their mean size, or 3.7 decades in a rate at 250 °C), and rev-vdW-DF2 by 0.30 eV (59%). A second check judged r²SCAN+rVV10's mean errors by pass marks that we fixed beforehand. Its measurements are mostly of small molecules, and its desorptions mostly of weakly bound ones, near 200 K. The 55 free-energy barriers to desorption from metals were 22% off, mostly too high, which passes, but is no better than guessing one value for all (rev-vdW-DF2 was 30% off, mostly too low, and misses). Without Au and Ag r²SCAN+rVV10's error is 32%, which would miss. The 31 on bare oxides and graphite were 18% off, which passes (rev-vdW-DF2 was 29% off, and misses). The 20 prefactors of desorption were 1.5 decades off, mostly too high, which only just passes, but is no better than guessing one value for all. The 16 free-energy barriers to a first reaction on metals were 26% off, mostly too low, which misses (rev-vdW-DF2 was 26% off, mostly too low, and misses). The 14 free-energy barriers to a layer's decomposition on metals were 51% off, mostly too high, which misses, and is no better than guessing one value for all (rev-vdW-DF2 was 50% off, and misses). The worst was four times too high, in a perfect layer that left its fragments no free site, and 3 more layers gave no value. The 10 chances that a precursor reacts at a collision were 4.2 decades off, too high in 8, which misses, and is no better than guessing one value for all (rev-vdW-DF2 was 4.0 decades off, too high in 8, and misses). About half of those references are our estimates from the dose that saturates a face, whereas the calculation is for its best site. The 12 chances that H₂ or CH₄ reacts at a collision with a metal were 1.6 decades off, too high in 12, which passes (rev-vdW-DF2 was 1.0 decades off, too high in 10, and passes). The 43 full layers' densities were 27% off, which misses. On metals the outcome was right for 42 of 43 molecules that react on heating, and 18 of 27 that leave whole, which misses. Another 5 of its slowest cases hadn't ended. No rate was checked for a precursor of Mo, Ru or Hf, on a native oxide, or for any precursor on a layer. The SiO₂ slab isn't in its lowest form. The values here count from the slab as it was prepared, unless they say otherwise.", "definitions": "Energies are electronic ones, in eV, with no zero-point term. A binding energy, a top and a reaction energy count from the surface and the molecule apart, and are negative where they lie lower. A reaction's top is its highest saddle, or what stands in for one, and its products may lie higher still. Its barrier is that top above the whole molecule's bound state, as it's given. No barrier was searched between that state and the gas or a path's start, so the desorption barrier is taken as the binding's size. A reaction's values are those of the site where its path was followed, and its product may lie lower at another. A table of the fastest reaction's rates takes each method's own fastest at each temperature. But on a layer each reaction's way in from the gas was followed too, and gives the top where it's the harder step. A layer's loss counts from the intact layer, with any co-reactant apart. It's that of one of the better-held molecules, so a weaker one may go sooner, and the last ones later. A method that has no value for it is given r²SCAN+rVV10's in the fates. Those and the uptakes are a freshly dosed layer's, before any co-reactant. A star marks what is bound to the surface, and ·H a molecule or ligand that has taken up a hydrogen.", "rates": {"about": "Rates are by transition-state theory, from each named method's energies on r²SCAN+rVV10's structures, with a value for each temperature. The spread is the range of the methods' logarithms. rev-vdW-DF2 and optB88-vdW are close kin, so their agreement shows little. Gases are ideal, with their translation, rigid rotation, symmetry number and spin. Calculated vibrations are r²SCAN+rVV10's harmonic ones, of the whole molecule and of the surface's light atoms that it engages. A small imaginary one counts as real, and any under 50 cm⁻¹ is raised to that. Vibrations from the clean face are r²SCAN+rVV10's harmonic ones for the same sort of state without the inhibitor, so they leave out any entropy that crowding takes. Estimated vibrations come from a rule of ours, which turns a gas's rigid motions into soft vibrations and is fitted to calculated ones, so their prefactors are only typical ones. On 919 calculated states, most of them outside that fit, it misses the free energy's thermal part by 12% on average (about 13-fold in a rate at 280 °C), and by far more with bulky ligands, so it's shifted to match a like calculated state where there is one. Every site is taken to cover 0.2 nm², to match the calculated one, to ignore its neighbours and to trap each molecule that strikes it while it's empty. Desorption follows from that by detailed balance. “At once” marks a constant over kT/h, about 10¹³ s⁻¹, where this theory fails and no spread is given. A reaction's rate is how fast an unreacted site is converted for good, if that were its only reaction. A product can fall back until its by-product leaves, or until a further step uses it up, which is assumed to take a second. Only the time that a site spends unreacted is counted, so a rate can exceed that step's. A layer's group that leaves as a molecule counts as lost only once it's in the gas. The rate includes the wait for a molecule, so it can't exceed the collisions, and methods that all reach that limit may still differ on the barrier. Tunnelling, other conformers and a weakly bound molecule's free gliding are left out, so the spread isn't the whole error. These are single steps on an ideal face, and not rates of growth.", "celsius": [250, 400, 550], "pressures_Pa": {"precursor": 10, "inhibitor": 100, "co-reactant": 100}}, "surfaces": {"oxidised Mo": {"is": "amorphous MoO₃ with 4.1 OH per nm² (a model of molybdenum's native oxide)", "note": "This is one patch of 1.5 nm² of one glass, whose sites differ from each other and from other patches'. It has a hollow about 5 Å deep. All of its Mo is Mo(VI), where a real native oxide has lower oxides and the metal beneath it, which can take or give electrons.", "slab's_band_edges_from_the_vacuum_eV": {"r²SCAN+rVV10": {"highest_filled": -8.36, "lowest_empty": -6.07}, "HSE06-D3(BJ)": {"highest_filled": -9.15, "lowest_empty": -5.84}}}, "SiO₂": {"is": "amorphous SiO₂ with 4.1 OH per nm²", "note": "This is one patch of 1.5 nm² of one glass, whose sites differ from each other and from other patches'. It has strained small rings, and hollows about 5 Å deep.", "slab's_band_edges_from_the_vacuum_eV": {"r²SCAN+rVV10": {"highest_filled": -8.15, "lowest_empty": -1.93}, "HSE06-D3(BJ)": {"highest_filled": -9.09, "lowest_empty": -1.75}}}}, "precursor_on_the_clean_surfaces": {"oxidised Mo": {"doubts": ["Some of these results are doubtful; see the notes after them."], "whole_molecule": {"held_by": "1 bond between its Mo and the face's O and 2 hydrogen bonds between its Cl and the face's H", "shortest_distances_Å": {"its Mo to the face's O": 2.08, "its Cl to the face's H": 2.13}, "its_most_stretched_bond": "Mo–Cl, by 7%", "bader_charge_of_the_bound_molecule_e": 0.04, "binding_energy_eV": {"r²SCAN+rVV10": -1.14, "rev-vdW-DF2": -1.0, "optB88-vdW": -1.2, "HSE06-D3(BJ)": -0.95, "spread": "0.25 eV (22%)"}, "vibrations": "calculated", "desorption": {"log10_prefactor_per_second_at_400_C": 17.2, "log10_rate_constant_per_second": {"r²SCAN+rVV10": [7.4, 9.6, 11.0], "rev-vdW-DF2": [8.7, 10.7, 11.8], "optB88-vdW": [6.8, 9.2, 10.6], "HSE06-D3(BJ)": [9.3, 11.1, 12.2], "spread": [1.6]}}}, "fastest_reaction_by_r²SCAN+rVV10_at_400_C": {"equation": "O–H* + MoCl₅ → O–MoCl₄* + HCl, with that O pulled off the face", "doubts": ["Some of these results are doubtful; see the notes after them."], "sort": "exchange of its Cl with the face's O–H", "lengths_at_its_top_Å": {"O–H, parting": 2.06, "H–Cl, forming": 1.31, "Mo–O, forming": 1.81}, "reaction_energy_with_the_by_product_in_the_gas_eV": {"r²SCAN+rVV10": -0.78, "rev-vdW-DF2": -0.79, "optB88-vdW": -0.9}, "vibrations": "calculated and estimated", "log10_prefactor_per_second_at_400_C": 13.0, "notes_on_the_results": {"doubts": ["A constrained structure stands in for its transition state, so its rate is rough."]}}, "other_reactions": [{"equation": "MoCl₅ → MoCl₄* + Cl*", "doubts": ["Some of these results are doubtful; see the notes after them."], "r²SCAN+rVV10": {"reaction_energy_eV": -1.24}, "notes_on_the_results": {"doubts": ["Its top is a constrained structure, and no saddle.", "At 400 °C its product mostly falls back.", "Its reaction energy is that of a lower form of the product, to which no way was calculated."]}}], "notes_on_the_results": {"doubts": ["D3's coefficients for Mo switch near these structures, by a step of about 0.18 eV for each such atom, so HSE06-D3(BJ)'s values are less sure."]}}, "SiO₂": {"whole_molecule": {"held_by": "1 bond between its Mo and the face's O and 1 hydrogen bond between its Cl and the face's H", "shortest_distances_Å": {"its Mo to the face's O": 2.28, "its Cl to the face's H": 2.11}, "bader_charge_of_the_bound_molecule_e": -0.04, "binding_energy_eV": {"r²SCAN+rVV10": -1.08, "rev-vdW-DF2": -0.9, "optB88-vdW": -1.18, "HSE06-D3(BJ)": -1.15, "spread": "0.28 eV (26%)"}, "vibrations": "calculated", "desorption": {"log10_prefactor_per_second_at_400_C": 17.6, "log10_rate_constant_per_second": {"r²SCAN+rVV10": [8.3, 10.4, 11.7], "rev-vdW-DF2": [10.0, 11.7, 12.8], "optB88-vdW": [7.4, 9.7, 11.1], "HSE06-D3(BJ)": [7.6, 9.9, 11.3], "spread": [2.6, 2.0]}}}, "fastest_reaction_by_r²SCAN+rVV10_at_400_C": {"equation": "O–H* + MoCl₅ → O–MoCl₄* + HCl", "doubts": ["Some of these results are doubtful; see the notes after them."], "sort": "exchange of its Cl with the face's O–H", "lengths_at_its_top_Å": {"O–H, parting": 1.83, "H–Cl, forming": 1.31, "Mo–O, forming": 1.96}, "reaction_energy_with_the_by_product_in_the_gas_eV": {"r²SCAN+rVV10": -0.2, "rev-vdW-DF2": -0.15, "optB88-vdW": -0.4, "HSE06-D3(BJ)": -0.35, "spread": "0.25 eV (125%)"}, "the_same_with_the_product_settled_to_a_lower_form_which_the_rates_do_not_use_eV": {"r²SCAN+rVV10": -0.67, "rev-vdW-DF2": -0.5, "optB88-vdW": -0.65, "HSE06-D3(BJ)": -0.72, "spread": "0.22 eV (33%)"}, "desorption_barrier_of_the_by_product_eV": {"r²SCAN+rVV10": 0.34, "rev-vdW-DF2": 0.31, "optB88-vdW": 0.4, "HSE06-D3(BJ)": 0.37, "spread": "0.09 eV (26%)"}, "vibrations": "calculated", "log10_prefactor_per_second_at_400_C": 13.3, "notes_on_the_results": {"doubts": ["Another proposed path, which might be lower, came to nothing in DFT."]}}, "other_reactions": [{"equation": "MoCl₅ → MoCl₄* + Cl*", "no_result": "DFT followed it, but its top, its product or its rate was unsound, so its values are left out. As calculated it wasn't clearly faster than those that are given, though it might be."}]}}, "inhibitor_on_the_clean_surfaces": {"oxidised Mo": {"doubts": ["Some of these results are doubtful; see the notes after them."], "whole_molecule": {"held_by": "2 hydrogen bonds between its O and the face's H and 1 hydrogen bond between its H and the face's O", "shortest_distances_Å": {"its O to the face's H": 1.65, "its H to the face's O": 1.81}, "bader_charge_of_the_bound_molecule_e": 0.07, "binding_energy_eV": {"r²SCAN+rVV10": -1.16, "rev-vdW-DF2": -1.1, "optB88-vdW": -1.2, "HSE06-D3(BJ)": -1.07, "ωB97M-V": -1.02, "spread": "0.18 eV (16%)"}, "vibrations": "calculated", "desorption": {"log10_prefactor_per_second_at_400_C": 16.9, "log10_rate_constant_per_second": {"r²SCAN+rVV10": [6.9, 9.2, 10.5], "rev-vdW-DF2": [7.5, 9.6, 10.9], "optB88-vdW": [6.5, 8.8, 10.3], "HSE06-D3(BJ)": [7.8, 9.9, 11.1], "ωB97M-V": [8.3, 10.2, 11.4], "spread": [1.8, 1.1]}}}, "fastest_reaction_by_r²SCAN+rVV10_at_400_C": {"equation": "OH* + EtOH → OEt* + H₂O", "sort": "condensation of its O–H with the face's O–H group", "lengths_at_its_top_Å": {"O–H, parting": 1.3, "H–O, forming": 1.12, "Mo–O, forming": 1.97}, "vibrations": "calculated", "log10_prefactor_per_second_at_400_C": 12.6}, "other_reactions": [{"equation": "EtOH → OEt* + H*, by O–H scission", "doubts": ["Some of these results are doubtful; see the notes after them."], "notes_on_the_results": {"doubts": ["At 400 °C its product mostly falls back.", "Another proposed path, which might be lower, came to nothing in DFT."]}}], "notes_on_the_results": {"doubts": ["D3's coefficients for Mo switch near these structures, by a step of about 0.17 eV for each such atom, so HSE06-D3(BJ)'s values are less sure."]}}, "SiO₂": {"whole_molecule": {"held_by": "1 hydrogen bond between its O and the face's H and 1 hydrogen bond between its H and the face's O", "shortest_distances_Å": {"its O to the face's H": 1.59, "its H to the face's O": 1.91}, "bader_charge_of_the_bound_molecule_e": 0.04, "binding_energy_eV": {"r²SCAN+rVV10": -1.0, "rev-vdW-DF2": -0.98, "optB88-vdW": -1.11, "HSE06-D3(BJ)": -1.01, "ωB97M-V": -0.96, "spread": "0.15 eV (15%)"}, "vibrations": "calculated", "desorption": {"log10_prefactor_per_second_at_400_C": 16.8, "log10_rate_constant_per_second": {"r²SCAN+rVV10": [8.3, 10.2, 11.4], "rev-vdW-DF2": [8.5, 10.4, 11.5], "optB88-vdW": [7.3, 9.4, 10.7], "HSE06-D3(BJ)": [8.2, 10.1, 11.3], "ωB97M-V": [8.7, 10.5, 11.6], "spread": [1.1, 0.9]}}}, "fastest_reaction_by_r²SCAN+rVV10_at_400_C": {"equation": "OH* + EtOH → OEt* + H₂O", "doubts": ["Some of these results are doubtful; see the notes after them."], "sort": "condensation of its O–H with the face's O–H group", "lengths_at_its_top_Å": {"O–H, parting": 1.16, "Si–O, forming": 1.79, "H–O, forming": 1.18}, "desorption_barrier_of_the_by_product_eV": "The products lie under 0.1 eV higher apart than where the path ended, which may be a strained state.", "vibrations": "calculated", "log10_prefactor_per_second_at_400_C": 11.5, "notes_on_the_results": {"doubts": ["A stretch of its way has no located saddle, and a higher one may lie there.", "One of its bonds parts where no saddle was located, so its saddle is that of another stage."]}}, "other_reactions": [{"equation": "EtOH → OEt* + H*, by O–H scission, opening one of the face's Si–O bonds", "notes_on_the_results": {"doubts": ["At 400 °C its product mostly falls back.", "A path with a saddle 0.37 eV lower was passed over, for its poorer product or its other stages."]}}]}}, "inhibitor_layers": {"oxidised Mo": {"form": "a layer of C₂H₅O from EtOH, held by O–Mo bonds, in place of some of the face's OH (EtOH + OH* → C₂H₅O* + H₂O)", "doubts": ["Some of these results are doubtful; see the notes after them."], "molecules_in_the_cell": 5, "molecules_per_nm2": 3.4, "height_Å": 1.8, "bonds_to_the_face": {"O–Mo": {"for_each_molecule": 1.2, "mean_Å": 1.92}}, "share_of_the_face_hidden_from_above": 0.58, "widest_opening_from_above_Å": 3.5, "widest_opening_with_one_missing_Å": 5.2, "face's_protons_left_in_the_cell": {"O–H": 1}, "energy_of_adding_the_first_eV": {"r²SCAN+rVV10": -0.36, "rev-vdW-DF2": -0.35, "optB88-vdW": -0.41, "HSE06-D3(BJ)": -0.39, "ωB97M-V": -0.34, "spread": "0.07 eV (19%)"}, "loss_by_heat": {"equation": "C₂H₅O* → C₂H₄O + H*", "doubts": ["Some of these results are doubtful; see the notes after them."], "reaction_energy_with_the_by_product_in_the_gas_eV": {"r²SCAN+rVV10": 1.26, "rev-vdW-DF2": 1.47, "optB88-vdW": 1.59, "HSE06-D3(BJ)": 0.96, "spread": "0.63 eV (50%)"}, "vibrations": "calculated and estimated", "log10_rate_per_molecule_per_second": {"r²SCAN+rVV10": [2.2, 4.8, 6.4], "rev-vdW-DF2": [3.2, 5.5, 7.0], "optB88-vdW": [2.9, 5.3, 6.9], "HSE06-D3(BJ)": [4.7, 6.3]}, "notes_on_the_results": {"doubts": ["A constrained structure stands in for its transition state, so its rate is rough.", "D3's coefficients for Mo switch near these structures, by a step of about 0.17 eV for each such atom, so HSE06-D3(BJ)'s values are less sure.", "The layer is crowded, in that its weakest molecule gains 0.3 eV less than a lone one in r²SCAN+rVV10. Any one molecule's loss can relieve that, so a fast loss may only thin the layer."]}}, "loss_by_H₂": {"equation": "C₂H₅O* + H₂ → EtOH + H*", "doubts": ["Some of these results are doubtful; see the notes after them."], "reaction_energy_with_the_by_product_in_the_gas_eV": {"r²SCAN+rVV10": 1.77, "rev-vdW-DF2": 1.66, "optB88-vdW": 1.85, "HSE06-D3(BJ)": 1.57, "ωB97M-V": 1.84, "spread": "0.28 eV (16%)"}, "vibrations": "calculated", "log10_rate_per_molecule_per_second": {"r²SCAN+rVV10": [-10.9, -7.8, -5.8], "rev-vdW-DF2": [-11.1, -8.0, -5.9], "optB88-vdW": [-11.4, -8.1, -6.1], "HSE06-D3(BJ)": [-12.1, -8.7, -6.5], "ωB97M-V": [-12.7, -9.1, -6.9], "spread": [1.8, 1.3, 1.1]}, "notes_on_the_results": {"doubts": ["D3's coefficients for Mo switch near these structures, by a step of about 0.17 eV for each such atom, so HSE06-D3(BJ)'s values are less sure.", "The layer is crowded, in that its weakest molecule gains 0.3 eV less than a lone one in r²SCAN+rVV10. Any one molecule's loss can relieve that, so a fast loss may only thin the layer."]}}, "notes_on_the_results": {"doubts": ["D3's coefficients for Mo switch near these structures, by a step of about 0.17 eV for each such atom, so HSE06-D3(BJ)'s values are less sure."]}}, "SiO₂": {"form": "a layer of C₂H₅O from EtOH, held by O–Si bonds, in place of some of the face's OH (EtOH + OH* → C₂H₅O* + H₂O)", "molecules_in_the_cell": 5, "molecules_per_nm2": 3.4, "bonds_to_the_face": {"O–Si": {"for_each_molecule": 1.0, "mean_Å": 1.61}}, "hydrogen_bonds": {"the face's O–H to its O": {"for_each_molecule": 0.2, "mean_Å": 2.04}}, "share_of_the_face_hidden_from_above": 0.62, "widest_opening_from_above_Å": 4.2, "widest_opening_with_one_missing_Å": 4.8, "face's_protons_left_in_the_cell": {"O–H": 1}, "energy_of_adding_the_first_eV": {"r²SCAN+rVV10": -0.2, "rev-vdW-DF2": -0.21, "HSE06-D3(BJ)": -0.23, "ωB97M-V": -0.24}, "loss_by_heat": {"equation": "C₂H₅O* + H* → EtOH", "doubts": ["Some of these results are doubtful; see the notes after them."], "reaction_energy_with_the_by_product_in_the_gas_eV": {"r²SCAN+rVV10": 2.22, "rev-vdW-DF2": 2.04, "optB88-vdW": 2.22, "HSE06-D3(BJ)": 2.13, "ωB97M-V": 2.23, "spread": "0.19 eV (9%)"}, "vibrations": "calculated", "log10_rate_per_molecule_per_second": {"r²SCAN+rVV10": [-3.4, 0.7, 3.0], "rev-vdW-DF2": [-1.8, 3.7], "optB88-vdW": [-3.4, 0.9, 3.3], "HSE06-D3(BJ)": [-2.7, 0.9, 3.1], "ωB97M-V": [-3.6, 0.3, 2.6]}, "notes_on_the_results": {"doubts": ["Another proposed path, which might be lower, came to nothing in DFT.", "The step C₂H₅O* + H* → EtOH uses up a cell's 1 remaining acidic H, so by itself it can take at most 1 of its 5 molecules, and only thins the layer."]}}, "loss_by_H₂": {"equation": "C₂H₅O* + H₂ → EtOH + H*", "doubts": ["Some of these results are doubtful; see the notes after them."], "reaction_energy_with_the_by_product_in_the_gas_eV": {"r²SCAN+rVV10": 1.33, "rev-vdW-DF2": 1.22, "optB88-vdW": 1.37, "HSE06-D3(BJ)": 1.21, "ωB97M-V": 1.31, "spread": "0.16 eV (12%)"}, "vibrations": "calculated", "log10_rate_per_molecule_per_second": {"r²SCAN+rVV10": [-17.4, -12.7, -9.7], "rev-vdW-DF2": [-16.9, -12.3, -9.4], "optB88-vdW": [-17.4, -12.7, -9.7], "HSE06-D3(BJ)": [-17.2, -12.5, -9.5], "ωB97M-V": [-18.4, -13.4, -10.3], "spread": [1.5, 1.1, 0.9]}, "notes_on_the_results": {"doubts": ["One of its bonds parts where no saddle was located, so its saddle is that of another stage."]}}, "notes_on_the_results": {"doubts": ["By r²SCAN+rVV10 this form wouldn't be taken up in 100 s at 100 Pa and then stay for a second, between 100 and 300 °C, so the layer may not form."]}}}, "precursor_on_a_full_layer": {"oxidised Mo": {"note": "These take the layer as given, though r²SCAN+rVV10 doesn't show it to stay at 250 or 400 or 550 °C.", "doubts": ["Some of these results are doubtful; see the notes after them."], "not_searched": ["The products of scission of its Mo–Cl bond were only the bound precursor, with a bridging ligand."], "whole_molecule": {"held_by": "bonding of its Mo to the face's O and bonding of its Cl to the face's Mo", "shortest_distances_Å": {"its Cl to the face's Mo": 2.53, "its Mo to the face's O": 1.82}, "height_of_its_Mo_above_the_undisturbed_layer's_highest_heavy_atom_Å": 0.7, "binding_energy_eV": {"r²SCAN+rVV10": -1.62, "rev-vdW-DF2": -1.31, "optB88-vdW": -1.56, "HSE06-D3(BJ)": -1.3, "spread": "0.32 eV (20%)"}, "vibrations": "estimated", "desorption": {"log10_prefactor_per_second_at_400_C": 17.4, "log10_rate_constant_per_second": {"r²SCAN+rVV10": [3.1, 6.3, 8.3], "rev-vdW-DF2": [6.1, 8.7, 10.2], "optB88-vdW": [3.8, 6.8, 8.7], "HSE06-D3(BJ)": [6.2, 8.7, 10.3], "spread": [3.1, 2.4, 2.0]}}}, "notes_on_the_results": {"doubts": ["D3's coefficients for Mo switch near these structures, by a step of about 0.17 eV for each such atom, so HSE06-D3(BJ)'s values are less sure."]}}, "SiO₂": {"note": "These take the layer as given, though r²SCAN+rVV10 doesn't show it to stay at 250 or 400 or 550 °C.", "not_searched": ["The clean face's reaction MoCl₅ → MoCl₄* + Cl* wasn't searched here."], "whole_molecule": {"held_by": "no bond or hydrogen bond, going by distances", "shortest_distances_Å": {"its Cl to an inhibitor's H": 2.81}, "height_of_its_Mo_above_the_undisturbed_layer's_highest_heavy_atom_Å": 0.0, "bader_charge_of_the_bound_molecule_e": 0.0, "binding_energy_eV": {"r²SCAN+rVV10": -0.63, "rev-vdW-DF2": -0.55, "optB88-vdW": -0.85, "HSE06-D3(BJ)": -0.81, "spread": "0.30 eV (48%)"}, "vibrations": "estimated", "desorption": {"log10_prefactor_per_second_at_400_C": 16.5, "log10_rate_constant_per_second": {"r²SCAN+rVV10": [11.9, 13.0, "at once"], "rev-vdW-DF2": [12.6, "at once", "at once"], "optB88-vdW": [9.7, 11.2, 12.2], "HSE06-D3(BJ)": [10.1, 11.6, 12.4], "spread": [2.9, null, null]}}}, "fastest_reaction_by_r²SCAN+rVV10_at_400_C": {"equation": "[C₂H₅O]* + MoCl₅ → Cl* + [C₂H₅O]MoCl₄, where the inhibitor's group is in square brackets", "sort": "an attack at the O that anchors the inhibitor, with a ligand going to the face's Si", "lengths_at_its_top_Å": {"Mo–Cl, parting": 2.57, "O–Si, parting": 2.4, "Mo–O, forming": 1.91, "Cl–Si, forming": 2.2}, "reaction_energy_with_the_by_product_in_the_gas_eV": {"r²SCAN+rVV10": -0.01, "rev-vdW-DF2": 0.01, "optB88-vdW": 0.09, "HSE06-D3(BJ)": -0.03, "spread": "0.12 eV"}, "desorption_barrier_of_the_by_product_eV": {"r²SCAN+rVV10": 0.77, "rev-vdW-DF2": 0.71, "optB88-vdW": 1.03, "HSE06-D3(BJ)": 0.89, "spread": "0.32 eV (42%)"}, "vibrations": "calculated and estimated", "log10_prefactor_per_second_at_400_C": 11.1}, "other_reactions": [{"equation": "O–H* + MoCl₅ → O–MoCl₄* + HCl", "doubts": ["Some of these results are doubtful; see the notes after them."], "r²SCAN+rVV10": {"reaction_energy_with_the_by_product_in_the_gas_eV": 0.05}, "notes_on_the_results": {"doubts": ["Other bonds changed too, or an inhibitor was pushed up, and the energies include that."]}}]}}, "precursor_on_a_layer_with_one_molecule_missing": {"oxidised Mo": {"note": "These take the layer as given, though r²SCAN+rVV10 doesn't show it to stay at 250 or 400 or 550 °C.", "doubts": ["Some of these results are doubtful; see the notes after them."], "whole_molecule": {"held_by": "bonding of its Mo to the face's O and bonding of its Cl to the face's Mo", "shortest_distances_Å": {"its Mo to the face's O": 1.82}, "height_of_its_Mo_above_the_undisturbed_layer's_highest_heavy_atom_Å": 0.6, "bader_charge_of_the_bound_molecule_e": -0.28, "binding_energy_eV": {"r²SCAN+rVV10": -1.62, "rev-vdW-DF2": -1.34, "optB88-vdW": -1.57, "HSE06-D3(BJ)": -1.33, "spread": "0.29 eV (18%)"}, "vibrations": "estimated", "desorption": {"log10_prefactor_per_second_at_400_C": 18.4, "log10_rate_constant_per_second": {"r²SCAN+rVV10": [3.6, 6.9, 9.0], "rev-vdW-DF2": [6.3, 9.0, 10.7], "optB88-vdW": [4.1, 7.3, 9.3], "HSE06-D3(BJ)": [6.4, 9.1, 10.8], "spread": [2.8, 2.2, 1.8]}}}, "other_reactions": [{"equation": "[C₂H₅O]* + MoCl₅ → Cl* + [C₂H₅O]MoCl₄, where the inhibitor's group is in square brackets", "r²SCAN+rVV10": {"reaction_energy_with_the_by_product_in_the_gas_eV": -0.27}}], "notes_on_the_results": {"doubts": ["D3's coefficients for Mo switch near these structures, by a step of about 0.18 eV for each such atom, so HSE06-D3(BJ)'s values are less sure."]}}, "SiO₂": {"note": "These take the layer as given, though r²SCAN+rVV10 doesn't show it to stay at 250 or 400 or 550 °C.", "not_searched": ["The clean face's reaction MoCl₅ → MoCl₄* + Cl* wasn't searched here."], "whole_molecule": {"held_by": "bonding of its Mo to the face's O", "shortest_distances_Å": {"its Mo to the face's O": 2.25}, "height_of_its_Mo_above_the_undisturbed_layer's_highest_heavy_atom_Å": 1.5, "bader_charge_of_the_bound_molecule_e": -0.09, "binding_energy_eV": {"r²SCAN+rVV10": -1.08, "rev-vdW-DF2": -0.94, "optB88-vdW": -1.16, "HSE06-D3(BJ)": -1.12, "spread": "0.22 eV (20%)"}, "vibrations": "estimated", "desorption": {"log10_prefactor_per_second_at_400_C": 17.6, "log10_rate_constant_per_second": {"r²SCAN+rVV10": [7.7, 9.9, 11.3], "rev-vdW-DF2": [9.0, 11.0, 12.2], "optB88-vdW": [6.9, 9.3, 10.8], "HSE06-D3(BJ)": [7.4, 9.7, 11.1]}}}, "other_reactions": [{"equation": "[C₂H₅O]* + MoCl₅ → Cl* + [C₂H₅O]MoCl₄, where the inhibitor's group is in square brackets", "r²SCAN+rVV10": {"reaction_energy_with_the_by_product_in_the_gas_eV": -0.03}}]}}, "comparison": {"about": "These are calculated steps on ideal slabs, and no forecast of whether or where a film grows, even where the methods agree. A rule that we built on such steps called 22 of 50 published cases of selective deposition rightly (44%), where always saying “no selectivity” gets 25. What follows comes from the same states as the rates above. The precursor's uptake is how often an empty site gains it for at least a second. Where the bound molecule stays that long, every collision is assumed to count, less any that a calculated saddle before that state turns back. Otherwise it's the collisions times the chance of its likeliest reaction that leaves its central atom there. It has a range where a product can fall back or carry that atom off, or where the whole molecule, if it ignored its neighbours, would fill most sites but leaves within a second, as the further step that uses that state up takes a second or no time. Where r²SCAN+rVV10 has a by-product leave within that second, its calculated exit is the further step, and gives no range. By our own criterion the inhibitor stays where a lone molecule takes the layer's form within 100 s at 100 Pa, and then can't return to the gas within a second. A form that loses an H to a metal, or an acidic one to a bare metallic nitride's N or a metal's adsorbed O (whose hop to the metal is assumed), stays instead unless it's over 0.2 eV uphill in free energy, with that H adsorbed or gone as H₂ at 0.1 Pa, and always where we lack the H's energy. The layer is then taken to be complete, unless heat removes one of its molecules, or takes one over the top of a scission on a metal (other than a β hydrogen's), within a second, which may only thin it, and the precursor then has no rate. Nor has it where a form that wouldn't last crosses such a top, or loses one of two fragments other than H, sooner than it returns to the gas. Otherwise, where no form stays the surface is taken to be clean, though a few molecules may still break there, and where only another form does, whose layer wasn't calculated, the precursor has no rate. A layer is full by our own cut-off on what a further molecule gains, and a missing molecule's site is as it was before the inhibitor came. Further bonds, cross-links and reactions of a molecule's leftover ligands are left out, and only a few sorts of loss were searched. A form that has given off a by-product is assumed not to return, though on a hydroxylated oxide it might, by taking a neighbouring OH's proton.", "the_inhibitor's_fate": {"oxidised Mo": {"r²SCAN+rVV10": ["thins or decomposes", "thins or decomposes", "thins or decomposes"], "rev-vdW-DF2": ["thins or decomposes", "thins or decomposes", "thins or decomposes"], "optB88-vdW": ["thins or decomposes", "thins or decomposes", "thins or decomposes"], "HSE06-D3(BJ)": ["thins or decomposes", "thins or decomposes", "thins or decomposes"], "ωB97M-V": ["thins or decomposes", "thins or decomposes", "thins or decomposes"]}, "SiO₂": {"r²SCAN+rVV10": ["reacts too slowly to stay", "is thinned by heat", "is thinned by heat"], "rev-vdW-DF2": ["reacts too slowly to stay", "reacts too slowly to stay", "is thinned by heat"], "optB88-vdW": ["reacts too slowly to stay", "is thinned by heat", "is thinned by heat"], "HSE06-D3(BJ)": ["reacts too slowly to stay", "reacts too slowly to stay", "reacts too slowly to stay"], "ωB97M-V": ["reacts too slowly to stay", "reacts too slowly to stay", "reacts too slowly to stay"]}}, "log10_of_the_precursor's_uptake_on_oxidised Mo_over_that_on_SiO₂": {"without the inhibitor": {"r²SCAN+rVV10": ["-1.7 to 1.0", "-1.3 to 1.5", "-1.0 to 1.5"], "rev-vdW-DF2": ["-1.5 to 1.9", "-1.1 to 2.2", "-0.9 to 2.0"], "optB88-vdW": ["-1.3 to 0.0", "-1.6 to 0.4", "-1.4 to 0.7"], "HSE06-D3(BJ)": ["-4.1 to -1.7", "-3.3 to -1.5", "-2.7 to -1.2"], "spread": [3.6, 3.7, 3.2]}}, "at_400_C": {"the inhibitor": "By r²SCAN+rVV10, on oxidised Mo the inhibitor thins or decomposes, and on SiO₂ it is thinned by heat. On oxidised Mo heat removes a better-held molecule of the layer in very roughly 10^-5 s (C₂H₅O* → C₂H₄O + H*, +1.3 eV). What that leaves can differ from the calculated gap. On SiO₂ heat removes a better-held molecule of the layer in very roughly 10^-1 s (C₂H₅O* + H* → EtOH, +2.2 eV), but that uses up the acidic H, and so only thins it. What that leaves can differ from the calculated gap. By rev-vdW-DF2, HSE06-D3(BJ) and ωB97M-V, on SiO₂ it reacts too slowly to stay.", "without the inhibitor": "By r²SCAN+rVV10, on oxidised Mo the precursor is taken up by reacting (O–H* + MoCl₅ → O–MoCl₄* + HCl, with that O pulled off the face), at very roughly 10^1 s⁻¹, or at very roughly 10^4 s⁻¹ if the product of another path (MoCl₅ → MoCl₄* + Cl*), which can fall back, is used up at once. On oxidised Mo the top is no saddle, so the rate is rough. On SiO₂ the precursor is taken up by reacting (O–H* + MoCl₅ → O–MoCl₄* + HCl), at about 10^2 s⁻¹. On SiO₂ that reaction may have an easier way than the one that is given, so the rate may be too low. Its calculated uptake is left undecided between the two by r²SCAN+rVV10, rev-vdW-DF2 and optB88-vdW, but at least tenfold faster on SiO₂ by HSE06-D3(BJ). It's over 1 s⁻¹ on both by r²SCAN+rVV10, rev-vdW-DF2 and optB88-vdW."}}, "run_times": {"about": "Measured hours of all the calculations that this pair draws on, most of which other records share. A card is a GPU.", "programs": ["dft", "dft", "PET-MAD-S 1.6.0", "simple-dftd3 1.7"], "r²SCAN+rVV10": {"core_hours": 1748.1}, "rev-vdW-DF2": {"core_hours": 67.53}, "optB88-vdW": {"core_hours": 62.86}, "HSE06-D3(BJ)": {"core_hours": 211.99, "card_hours": 0.3}, "ωB97M-V": {"core_hours": 305.66, "card_hours": 0.23}, "searches, and other runs": {"core_hours": 623.59, "card_hours": 0.36}}}